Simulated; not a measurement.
{"formula": "Na3VO2(HIO6)·5H2O", "space_group": "P-1", "property": "one free layer's structure and bands, and the energy to peel it off the crystal", "method": {"name": "r²SCAN+rVV10, with HSE06 for the gap that is marked so", "program": "dft", "known_error": "In our tests its exfoliation energies lay within the wide scatter of measurements for three crystals and 35% under the one measurement for a fourth, the gaps of 11 monolayers were on average a fifth narrower than tunnelling spectra give on a substrate (which itself narrows them), and the ionisation energies of three dichalcogenides were within 0.15 eV of the usual values on a substrate, so that with the narrow gaps their affinities came out 0.4 to 0.6 eV too large, while wide-gap BN's ionisation energy was 1.5 eV too small. Those tests were all without HSE06."}, "notes": ["Energies are for each Å² that the layer has in the crystal.", "The layers touch through hydrogen atoms and may be held by hydrogen bonds, which hold none of the crystals in our tests.", "Here k is in the reciprocal vectors of the layer's cell.", "The layer's other figures leave out spin–orbit coupling.", "The shortest contact between the crystal's layers is H–O.", "The layer was relaxed with about 14 Å of vacuum between its images, keeping its symmetry, and wasn't tested for distortions or unstable vibrations. Its cell is converged to about 0.3% by its stress, with any steps made between relaxations in fixed cells.", "The space group and the ground state are the bulk crystal's, as are the sizes of the errors in the later notes, though their warnings about the method hold for the layer too.", "The remaining notes are on the crystal's structure and ground state.", "In a chromate or an alkali metal's vanadate, the gap in r²SCAN+rVV10 can be too wide, as four were by 15 to 23% in our tests."], "caution": "Some of these results are doubtful; see the notes after them.", "structure": {"free_layer": {"layer_group_in_its_standard_setting": "p-1", "cell": {"a": 5.943, "b": 11.396, "gamma": 91.3}, "columns": ["element", "x", "y", "height_Å"], "atoms": [["Na", 0.8739, 0.257, -2.436], ["Na", 0.9366, 0.5917, -1.21], ["Na", 0.0991, 0.8715, -0.891], ["Na", 0.9009, 0.1285, 0.891], ["Na", 0.0633, 0.4083, 1.21], ["Na", 0.1261, 0.743, 2.436], ["V", 0.5845, 0.9431, -1.688], ["V", 0.4155, 0.0569, 1.688], ["H", 0.5651, 0.231, -4.782], ["H", 0.5288, 0.3023, -3.506], ["H", 0.1262, 0.478, -3.413], ["H", 0.5325, 0.6253, -3.136], ["H", 0.9642, 0.7679, -3.085], ["H", 0.2164, 0.7817, -3.02], ["H", 0.2417, 0.0656, -2.843], ["H", 0.2338, 0.4053, -2.277], ["H", 0.5355, 0.6847, -1.742], ["H", 0.366, 0.5379, -0.828], ["H", 0.6459, 0.4028, -0.543], ["H", 0.3541, 0.5972, 0.543], ["H", 0.634, 0.4621, 0.828], ["H", 0.4645, 0.3153, 1.742], ["H", 0.7662, 0.5947, 2.277], ["H", 0.7583, 0.9344, 2.843], ["H", 0.7836, 0.2183, 3.02], ["H", 0.0358, 0.2321, 3.085], ["H", 0.4675, 0.3747, 3.136], ["H", 0.8738, 0.522, 3.413], ["H", 0.4712, 0.6977, 3.506], ["H", 0.4349, 0.769, 4.782], ["I", 0.3607, 0.1881, -0.975], ["I", 0.6393, 0.8119, 0.975], ["O", 0.6298, 0.2945, -4.269], ["O", 0.097, 0.7221, -2.901], ["O", 0.3633, 0.9244, -2.693], ["O", 0.2056, 0.1481, -2.64], ["O", 0.0907, 0.4357, -2.605], ["O", 0.8051, 0.8997, -2.482], ["O", 0.5815, 0.6139, -2.23], ["O", 0.6175, 0.1076, -1.698], ["O", 0.4832, 0.3233, -1.69], ["O", 0.483, 0.7991, -0.681], ["O", 0.1061, 0.2574, -0.407], ["O", 0.2775, 0.0409, -0.227], ["O", 0.2652, 0.5478, -0.076], ["O", 0.7348, 0.4522, 0.076], ["O", 0.7225, 0.9591, 0.227], ["O", 0.894, 0.7426, 0.407], ["O", 0.517, 0.2009, 0.681], ["O", 0.5168, 0.6767, 1.69], ["O", 0.3825, 0.8924, 1.698], ["O", 0.4185, 0.3861, 2.23], ["O", 0.1949, 0.1003, 2.482], ["O", 0.9093, 0.5643, 2.605], ["O", 0.7944, 0.8519, 2.64], ["O", 0.6367, 0.0756, 2.693], ["O", 0.903, 0.2779, 2.901], ["O", 0.3702, 0.7055, 4.269]], "relaxed_in": "r²SCAN+rVV10"}, "bulk_crystal": {"cell": {"a": 6.049, "b": 8.719, "c": 11.277, "alpha": 70.55, "beta": 84.98, "gamma": 82.33}, "sites": [["Na", "2i", 0.0854, 0.2336, 0.423], ["Na", "2i", 0.093, 0.4724, 0.8522], ["Na", "2i", 0.1829, 0.0799, 0.1546], ["V", "2i", 0.4432, 0.8135, 0.4657], ["H", "2i", 0.0714, 0.8188, 0.065], ["H", "2i", 0.0886, 0.4319, 0.6133], ["H", "2i", 0.1598, 0.5775, 0.3621], ["H", "2i", 0.1691, 0.1299, 0.9006], ["H", "2i", 0.1971, 0.1453, 0.6993], ["H", "2i", 0.3164, 0.5997, 0.9871], ["H", "2i", 0.3532, 0.4163, 0.0754], ["H", "2i", 0.3978, 0.8483, 0.0059], ["H", "2i", 0.4084, 0.7541, 0.1493], ["H", "2i", 0.4122, 0.377, 0.6792], ["H", "2i", 0.4916, 0.5217, 0.7118], ["I", "2i", 0.3461, 0.8674, 0.72], ["O", "2i", 0.0397, 0.5273, 0.3427], ["O", "2i", 0.0833, 0.1917, 0.9498], ["O", "2i", 0.1036, 0.7553, 0.7567], ["O", "2i", 0.1656, 0.0427, 0.7679], ["O", "2i", 0.2402, 0.504, 0.0331], ["O", "2i", 0.2411, 0.7137, 0.4576], ["O", "2i", 0.2752, 0.9763, 0.5496], ["O", "2i", 0.3387, 0.8547, 0.0879], ["O", "2i", 0.3194, 0.2846, 0.5771], ["O", "2i", 0.4129, -0.0056, 0.3198], ["O", "2i", 0.467, 0.7721, 0.8742], ["O", "2i", 0.4448, 0.4114, 0.7497], ["O", "2i", 0.4738, 0.274, 0.3559]], "relaxed_in": "r²SCAN+rVV10", "starting_structure": "a calculated one from the Materials Project"}}, "values": {"exfoliation_energy_meV_per_Å2": null, "exfoliation_energy_without_relaxing_the_layer_meV_per_Å2": 76.2, "layer_band_gap_eV": null, "layer_spacing_in_the_crystal_Å": 7.82, "shortest_contact_between_layers_Å": 1.71}, "ground_state": {"method": "r²SCAN+rVV10", "program": "dft", "energy_above_hull_meV_per_atom": 0, "magnetic_order": "none"}, "notes_on_the_results": {"notes": ["As the free layer relaxes it breaks or forms bonds (H–Na goes from 3.12 to 2.38 Å), so it's no longer the crystal's layer. So the relaxed layer's figures are unreliable, and none is given as a value. Its structure is given as its runs left it.", "The layer changes its shape when it's freed, with atoms moving by up to 1.9 Å.", "In the search for a better stacking of the layers, at least one stacking formed or broke a bond as its atoms relaxed, and is counted as it was before that.", "The layer's gap comes out indirect, with its valence top at k = (0, 0.5) and its conduction bottom at Γ, but by under 0.1 eV, too little for the method to settle.", "In HSE06, by the DFT code, at the same positions and without spin–orbit coupling, the layer's gap is 4.64 eV, direct or nearly so. The crystal's gap in HSE06 is 4.57 eV.", "In the DFT code's r²SCAN+rVV10, the layer's gap is 3.43 eV with spin–orbit coupling and 3.43 eV without."]}, "run_times": {"this_property": ["r²SCAN+rVV10 single point, 13 runs (58 atoms): from 14 s (32 k-points) to 23 s (8 k-points, cell with vacuum) on 16 vCPUs (AMD EPYC), summing to 4.0 min.", "r²SCAN+rVV10 relaxation in a fixed cell, 8 runs (58 atoms): from 40 s (8 k-points, cell with vacuum, 8 steps) to 2.5 min (8 k-points, cell with vacuum, 24 steps) on 16 vCPUs (AMD EPYC), summing to 8.2 min.", "r²SCAN+rVV10 single point with band energies, 4 runs (58 atoms, 8 k-points, cell with vacuum): from 37 s (bands at 28 k-points) to 55 s (bands at 32 k-points) on 16 vCPUs (AMD EPYC), summing to 2.9 min.", "HSE06 single point with band energies (58 atoms, 4 k-points, bands at 1 k-point, cell with vacuum): 59 s on 32 vCPUs (AMD EPYC).", "HSE06 single point with band energies (58 atoms, 12 k-points, bands at 3 k-points): 40 s on 16 vCPUs (AMD EPYC).", "r²SCAN+rVV10+SOC single point with band energies (58 atoms, 6 k-points, bands at 13 k-points, cell with vacuum): 65 s on 16 vCPUs (AMD EPYC).", "Together these used 5.0 vCPU-hours."]}}